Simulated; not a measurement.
{"formula": "Mg3FeAl8Si10O36", "space_group": "C2", "property": "surface energy and band edges", "of": {"face": "(0 1 0)", "terminations": ["4 O, with 2 Al at 0.18 Å and 2 Si at 1.06 Å beneath it as cut", "2 O, with 2 O at 1.37 Å, 2 Si at 1.57 Å and MgFeO2 at 2.04 Å beneath it as cut"]}, "method": {"name": "r²SCAN+U (U = 2.5 eV on Fe) on a slab", "program": "dft"}, "notes": ["The cut isn't flat, but goes round some atoms.", "The cut breaks 4.4 Al–O (1.71 to 1.72 Å), 2.2 Fe–O (2.15 Å) and 2.2 Mg–O (2.11 Å) bonds per nm², for the two new faces together.", "The slab's two sides differ, so its energy and stress are their means, and any pair of numbers is in the order of the terminations.", "With a U, the d or f electrons at a face may have several states, and no other was sought.", "The slab is bare and stoichiometric. A learned potential (PET-OMat) chose its cut.", "The remaining notes are on the crystal's structure and ground state.", "In our tests on oxides, the gap in r²SCAN with a U missed measured ones by 0.5 eV on average, and was about as often too wide as too narrow.", "r²SCAN+U can choose the wrong magnetic order, or give one to a crystal that really has none."], "caution": "Some of these results are doubtful; see the notes after them.", "structure": {"cell": {"a": 9.755, "b": 17.137, "c": 9.352, "beta": 89.9}, "sites": [["Mg", "2a", 0, 0.0002, 0], ["Mg", "2a", 0, 0.3251, 0], ["Mg", "2b", 0, 0.3253, 0.5], ["Fe", "2b", 0, -0.0002, 0.5], ["Al", "4c", 0.1917, 0.2133, 0.7506], ["Al", "4c", 0.1923, 0.1122, 0.2495], ["Al", "4c", 0.247, 0.412, 0.5005], ["Al", "4c", 0.2508, 0.4122, 1.0003], ["Si", "2a", 0, 0.1627, 0], ["Si", "2b", 0, 0.1645, 0.5], ["Si", "4c", 0.0789, 0.4699, 0.7518], ["Si", "4c", 0.0779, 0.8543, 0.2496], ["Si", "4c", 0.236, 0.5274, 0.2486], ["Si", "4c", 0.2378, 0.7979, 0.7497], ["O", "4c", 0.0773, 0.4998, 0.2438], ["O", "4c", 0.0803, 0.8278, 0.7485], ["O", "4c", 0.0831, 0.1004, 0.0993], ["O", "4c", 0.083, 0.2263, 0.6002], ["O", "4c", 0.0838, 0.2252, 0.9016], ["O", "4c", 0.0864, 0.1026, 0.4031], ["O", "4c", 0.1006, 0.415, 0.61], ["O", "4c", 0.1039, 0.4147, 0.8922], ["O", "4c", 0.1023, 0.9097, 0.1091], ["O", "4c", 0.1055, 0.9073, 0.3928], ["O", "4c", 0.1876, 0.539, 0.7502], ["O", "4c", 0.1835, 0.7838, 0.2473], ["O", "4c", 0.1895, 0.3362, 0.1089], ["O", "4c", 0.188, 0.3354, 0.392], ["O", "4c", 0.1889, 0.9888, 0.8917], ["O", "4c", 0.1972, 0.9887, 0.6077], ["O", "4c", 0.2514, 0.6189, 0.2497], ["O", "4c", 0.2478, 0.706, 0.7515]], "relaxed_in": "r²SCAN+U (U = 2.5 eV on Fe)", "starting_structure": "a calculated one from the Materials Project", "slab": {"atoms": 174, "thickness_A": 25.7, "surface_cell": {"a": 9.35, "b": 9.75, "gamma": 89.9}}}, "values": {"mean_surface_energy_J_per_m2": null, "ionisation_energy_eV": null, "electron_affinity_eV": null}, "ground_state": {"method": "r²SCAN+U", "program": "dft", "energy_above_hull_meV_per_atom": 3, "magnetic_order": "ferromagnetic", "kind_of_order_is_decided_in_this_method": false}, "notes_on_the_results": {"notes": ["Those differ slightly, which adds to the error of any difference between the runs, and can by itself fail a check.", "As cut, the slab has an electric field inside, from a polar cut or from charge that passes between its sides, and it wasn't relaxed. Another termination of this face needn't have one. Such a field tilts a slab's levels, and makes its energy depend on its thickness. So its figures are unreliable, and none is given as a value.", "The remaining notes are on the crystal's structure and ground state.", "The magnetic order is undecided, since the lowest states are too close to rank with confidence. The spins lie 9.4 Å or more apart and hardly couple, so they would be paramagnetic at all but the lowest temperatures."], "on_the_method": {"known_error": "None applies, since it gives no value."}}, "run_times": {"this_property": ["The learned potential PET-OMat, first guess at the structure, which DFT may not use (58 atoms): 18 s on 4 vCPUs (AMD EPYC).", "The learned potential PET-OMat, screening and relaxations of candidate slabs, 10 runs: from 7 s (at most 96 atoms) to 21 min (at most 200 atoms, 12 faces) on 16 vCPUs, summing to 40 min.", "r²SCAN+U single point, 20 runs (spin-polarised): from 21 s (58 atoms, 3×3×3 k-mesh) to 69 min (290 atoms, 6 k-points, cell with vacuum) on 16 vCPUs, summing to 3.3 h.", "r²SCAN+U single point, 6 runs (spin-polarised, cell with vacuum): from 19 min (174 atoms, 24 k-points) to 2.6 h (290 atoms, 24 k-points) on 32 vCPUs, summing to 5.7 h.", "r²SCAN+U relaxation in a fixed cell, with its SCF unconverged (174 atoms, 2 k-points, spin-polarised, cell with vacuum, 5 steps): 64 min on 32 vCPUs (Intel Xeon).", "r²SCAN+U relaxation in a fixed cell (174 atoms, 2 k-points, spin-polarised, cell with vacuum, 24 steps): 7.8 h on 32 vCPUs (Intel Xeon).", "r²SCAN+U relaxation in a fixed cell, 5 runs (spin-polarised): from 64 s (58 atoms, 24 k-points, 5 steps) to 8.2 min (174 atoms, 6 k-points, cell with vacuum, 11 steps) on 16 vCPUs, summing to 19 min.", "r²SCAN+U single point, with its SCF unconverged, 2 runs (290 atoms, 6 k-points, spin-polarised, cell with vacuum): 2.1 to 2.9 h each on 32 vCPUs (Intel Xeon).", "r²SCAN+U single point, out of memory (290 atoms, 6 k-points, spin-polarised, cell with vacuum): 53 s on 32 vCPUs (Intel Xeon).", "r²SCAN+U single point with band energies, 3 runs (spin-polarised): from 22 s (58 atoms, 12 k-points, bands at 1 k-point) to 14 min (174 atoms, 9 k-points, bands at 14 k-points, cell with vacuum) on 16 vCPUs (Intel Xeon), summing to 15 min.", "HSE06 single point with band energies (58 atoms, 8 k-points, bands at 1 k-point, spin-polarised): 2.1 min on 32 vCPUs (Intel Xeon).", "Together these used 705 vCPU-hours.", "These runs were for 7 cuts of its faces together."]}}